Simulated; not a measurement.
{"formula": "Bi4Nb2O11", "space_group": "P-1", "property": "electronic permittivity and Born charges", "method": {"name": "HSE06 perturbation theory, with the ions held, on the structure from r²SCAN", "program": "dft", "known_error": "In our tests of HSE06 on 19 crystals without moments, the electronic permittivity was typically 2% from the measured one, and at worst 35% too low."}, "notes": ["The indices and the reflectance, at normal incidence, hold well below the gap and above the vibrations, and the polarisability is by Clausius and Mossotti's relation. A single permittivity is a mean over directions, and the single index and the reflectance follow from the mean electronic permittivity. The principal indices are listed lowest first, and the birefringence is their spread.", "Tensors have x along a and y in the plane of a and b, and a Born tensor is that of the atom at its site's listed position, with a row for each direction of the field. An element's sites are numbered in the structure's order.", "The structure's stability wasn't tested in HSE06.", "The values leave out spin–orbit coupling."], "values": {"electronic_permittivity": 5.5, "refractive_index": 2.35, "principal_refractive_indices": [2.289, 2.368, 2.381], "birefringence": 0.092, "reflectance_below_the_gap": 0.162, "electronic_polarisability_Å3_per_formula_unit": 35.5, "electronic_permittivity_tensor": [[5.54, -0.04, -0.19], [-0.04, 5.59, -0.06], [-0.19, -0.06, 5.38]], "born_charges_e": [{"site": "Bi1", "mean": 4.14, "tensor": [[4.19, -0.02, -0.47], [0.06, 4.94, 0.12], [-0.56, 0.09, 3.28]]}, {"site": "Bi2", "mean": 4.68, "tensor": [[5.58, -0.06, -0.54], [-0.21, 4.79, -0.06], [-0.34, -0.12, 3.65]]}, {"site": "Bi3", "mean": 4.66, "tensor": [[4.84, -0.23, 0.13], [-0.25, 4.84, -0.35], [0.44, -0.37, 4.29]]}, {"site": "Bi4", "mean": 4.5, "tensor": [[4.46, 0.1, -0.69], [0.11, 4.98, 0.17], [-0.4, 0.45, 4.07]]}, {"site": "Nb1", "mean": 7.97, "tensor": [[7.43, 0.2, 0.25], [0.49, 7.98, -0.55], [-0.28, 0.02, 8.48]]}, {"site": "Nb2", "mean": 7.71, "tensor": [[7.38, -0.54, -0.14], [-0.67, 8.03, 0.14], [-0.49, -0.55, 7.73]]}, {"site": "O1", "mean": -2.71, "tensor": [[-2.8, 0.09, -0.58], [0.22, -2.28, -0.16], [-0.61, -0.12, -3.05]]}, {"site": "O2", "mean": -2.7, "tensor": [[-1.97, -0.05, 0.5], [-0.14, -3.01, 0.25], [0.14, 0.12, -3.11]]}, {"site": "O3", "mean": -3.07, "tensor": [[-5.32, -0.86, -0.29], [-0.8, -2.7, -0.17], [0.44, -0.01, -1.2]]}, {"site": "O4", "mean": -3.06, "tensor": [[-5.12, 1.26, -0.64], [1.17, -2.62, 0.25], [-0.1, 0.16, -1.43]]}, {"site": "O5", "mean": -3.03, "tensor": [[-3.61, 0.58, 0.15], [0.84, -2.96, -0.18], [-0.37, -0.09, -2.51]]}, {"site": "O6", "mean": -2.97, "tensor": [[-3.47, -0.73, 0.35], [-0.89, -2.89, 0.31], [-0.29, 0.14, -2.53]]}, {"site": "O7", "mean": -3.35, "tensor": [[-1.98, -0.07, 0.1], [-0.16, -6.44, 0.02], [0.22, -0.06, -1.63]]}, {"site": "O8", "mean": -3.15, "tensor": [[-2.39, 0.17, 0.16], [0.31, -2.78, -0.51], [0.2, -0.63, -4.29]]}, {"site": "O9", "mean": -2.89, "tensor": [[-2.74, -0.1, 0.21], [-0.25, -2.59, 0.3], [0.1, 0.22, -3.35]]}, {"site": "O10", "mean": -3.33, "tensor": [[-2.74, 0.36, 0.06], [0.25, -5.9, 0.14], [-0.03, 0.32, -1.36]]}, {"site": "O11", "mean": -3.4, "tensor": [[-1.73, -0.08, 1.44], [-0.08, -1.4, 0.29], [1.92, 0.42, -7.06]]}]}, "structure": {"cell": {"a": 6.627, "b": 7.693, "c": 9.901, "alpha": 79.13, "beta": 89.81, "gamma": 89.76}, "sites": [["Bi", "2i", 0.075, 0.0537, 0.3165], ["Bi", "2i", 0.1247, 0.551, 0.3332], ["Bi", "2i", 0.2495, 0.8715, 0.0228], ["Bi", "2i", 0.2659, 0.3763, 0.0211], ["Nb", "2i", 0.4021, 0.1932, 0.6919], ["Nb", "2i", 0.41, 0.6935, 0.6834], ["O", "2i", 0.0415, 0.0907, 0.1041], ["O", "2i", 0.1027, 0.6125, 0.1187], ["O", "2i", 0.1314, 0.6517, 0.6703], ["O", "2i", 0.1333, 0.2612, 0.6492], ["O", "2i", 0.2819, 0.8523, 0.264], ["O", "2i", 0.2804, 0.2736, 0.2618], ["O", "2i", 0.3431, 0.945, 0.7128], ["O", "2i", 0.3902, 0.1754, 0.8935], ["O", "2i", 0.4128, 0.6353, 0.9024], ["O", "2i", 0.4876, 0.4525, 0.6854], ["O", "2i", 0.4923, 0.7819, 0.5001]], "relaxed_in": "r²SCAN", "starting_structure": "a guess, made by putting other elements into another crystal's structure, and relaxing or resizing it with learned potentials"}, "ground_state": {"method": "r²SCAN", "program": "dft", "energy_above_hull_meV_per_atom": 0, "magnetic_order": "none"}, "notes_on_the_results": {"notes": ["The remaining notes are on the crystal's structure and ground state.", "Without spin–orbit coupling, a wide gap in r²SCAN of an oxide of Bi is typically within about 10% of the measured edge of absorption."]}, "run_times": {"this_property": ["HSE06 single point (34 atoms, 12 k-points): 55 s on 16 vCPUs (Intel Xeon).", "HSE06 DFPT permittivity and Born charges with their ground state (34 atoms, 12 k-points, further k-points of its own for the field's response): 4.0 min on 32 vCPUs (Intel Xeon).", "Together these used 2.4 vCPU-hours."]}}